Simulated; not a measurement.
{"series": "the step X–H → bare X + H in a nearby bond, in a cell of charge +1 (X is the site's own atom), at the dangling bonds in a stack of Al₂O₃ on 4H-SiC(0001)", "what_changes": "the site", "about": "These values are gathered from the members' own records, and the series may have further members that aren't given here. A pair of members is compared in the methods that have both. The methods disagree on it if two put it in opposite orders, each by more than any stated margin, and it's otherwise too close to tell if one is within that margin. Signs are counted likewise. A percentage is null where the mean size is within the margin. Agreement between methods doesn't show that they're right.", "quantities": [{"quantity": "the reverse barrier, in eV", "methods_and_checks": ["Plane-wave PAW DFT, with waves that fade out about a cutoff of 510 eV and end at 561, the one k-point (¼, ¼, ¼) and 0.01 eV of Gaussian smearing. A learned potential proposed each route, and r²SCAN and HSE06 each relaxed its ends and its elastic band, unless a member's note says otherwise. The other hybrids are single points on HSE06's path, and the other functionals on r²SCAN's. Each member has its own lowest route, so the partner atoms can differ, as well as what the series changes. A route has a start and an end. Each is this route's own local minimum, with the reactants or the products side by side, and their lowest form can lie well under it. Against 10 measured activation energies of H₂'s reaction with dangling bonds and of the H's loss, with zero-point terms, HSE06 was 0.35 eV off on average (16% of their size). That missed our marks, but beat predicting no change between like cases. The others' mean misses were: HISS 0.36 eV (17%), r²SCAN 0.39 eV (18%). At the Si and Ge of a channel, its barriers counted from H₂ in the gas were on average 0.33 eV too low (21%), and its energies to free an H atom 0.48 eV too high (18%). Some of the measured barriers count from H₂ dissolved in the oxide, which could move that first error by 0.1 eV (6%) either way. Those are all in Si, SiGe, SiC or SiO₂, and no other material's, passivant's or step's energy was checked. For Al₂O₃ on 4H-SiC(0001), the HSE06 barrier for holes from 4H-SiC into amorphous Al₂O₃, at its (0001) face, is 0.25 eV (14%) under one laboratory's measurement. For Al₂O₃ on 4H-SiC(0001), the HSE06 barrier for electrons from 4H-SiC into amorphous Al₂O₃, at its (0001) face, is 0.89 eV (57%) under one laboratory's measurement. On Al₂O₃ on 4H-SiC(0001): The disorder of so small a cell leaves a built-in field of about 0.9 V/nm in the film, in HSE06, which shifts its levels with depth."], "members": [{"member": "a dangling bond on C, backed by three Si, at H169, 0.9 Å into the 4H-SiC from interface 2, the C face, (000-1), of 4H-SiC under Al₂O₃", "note": "In HSE06 and r²SCAN H286 ends on C9 alone, and not midway in a bond.", "HSE06": 2.6, "HISS": 3.01, "r²SCAN": 2.43}, {"member": "a dangling bond on C, backed by three Si, at H172, 1.0 Å into the 4H-SiC from interface 2, the C face, (000-1), of 4H-SiC under Al₂O₃", "note": "In r²SCAN another route's end, with the products placed otherwise, lies 0.37 eV under this one's, so the barrier from there is that much higher.", "HSE06": 1.91, "HISS": 2.2, "r²SCAN": 1.81}, {"member": "a dangling bond on Si, backed by three C, at H151, 0.9 Å into the 4H-SiC from interface 1, the Si face, (0001), of 4H-SiC under Al₂O₃", "note": "In HSE06 and r²SCAN the end lies under 0.03 eV below the top, and so is hardly a minimum.", "HSE06": 0.02, "HISS": 0.0, "r²SCAN": 0.02}, {"member": "a dangling bond on Si, backed by three C, at H158, 0.8 Å into the 4H-SiC from interface 1, the Si face, (0001), of 4H-SiC under Al₂O₃", "note": "In HSE06 and r²SCAN the end lies under 0.03 eV below the top, and so is hardly a minimum.", "HSE06": 0.01, "HISS": 0.0, "r²SCAN": 0.02}], "agreement": {"margin": 0.05, "all methods": {"on_each_member's_sign": {"agree": 2, "disagree": 0, "too_close_to_tell": 2}, "on_each_pair's_order": {"agree": 5, "disagree": 0, "too_close_to_tell": 1}}, "HISS against HSE06": {"on_each_member's_sign": {"agree": 2, "disagree": 0, "too_close_to_tell": 2}, "on_each_pair's_order": {"agree": 5, "disagree": 0, "too_close_to_tell": 1}, "mean_difference": 0.167, "mean_absolute_difference_as_percent_of_the_mean_size": 16.1, "mean_absolute_difference_in_changes_between_members_as_percent_of_their_mean_size": 16.5}, "r²SCAN against HSE06": {"on_each_member's_sign": {"agree": 2, "disagree": 0, "too_close_to_tell": 2}, "on_each_pair's_order": {"agree": 5, "disagree": 0, "too_close_to_tell": 1}, "mean_difference": -0.065, "mean_absolute_difference_as_percent_of_the_mean_size": 6.2, "mean_absolute_difference_in_changes_between_members_as_percent_of_their_mean_size": 6.6}}}, {"quantity": "the top's height over the separated reactants, with the site neutral, any molecule in the gas and any carrier at the band edge of 4H-SiC, in eV", "methods_and_checks": ["Plane-wave PAW DFT, with waves that fade out about a cutoff of 510 eV and end at 561, the one k-point (¼, ¼, ¼) and 0.01 eV of Gaussian smearing. A learned potential proposed each route, and r²SCAN and HSE06 each relaxed its ends and its elastic band, unless a member's note says otherwise. The other hybrids are single points on HSE06's path, and the other functionals on r²SCAN's. Each member has its own lowest route, so the partner atoms can differ, as well as what the series changes. A route has a start and an end. Each is this route's own local minimum, with the reactants or the products side by side, and their lowest form can lie well under it. Against 10 measured activation energies of H₂'s reaction with dangling bonds and of the H's loss, with zero-point terms, HSE06 was 0.35 eV off on average (16% of their size). That missed our marks, but beat predicting no change between like cases. The others' mean misses were: HISS 0.36 eV (17%), r²SCAN 0.39 eV (18%). At the Si and Ge of a channel, its barriers counted from H₂ in the gas were on average 0.33 eV too low (21%), and its energies to free an H atom 0.48 eV too high (18%). Some of the measured barriers count from H₂ dissolved in the oxide, which could move that first error by 0.1 eV (6%) either way. Those are all in Si, SiGe, SiC or SiO₂, and no other material's, passivant's or step's energy was checked. For Al₂O₃ on 4H-SiC(0001), the HSE06 barrier for holes from 4H-SiC into amorphous Al₂O₃, at its (0001) face, is 0.25 eV (14%) under one laboratory's measurement. For Al₂O₃ on 4H-SiC(0001), the HSE06 barrier for electrons from 4H-SiC into amorphous Al₂O₃, at its (0001) face, is 0.89 eV (57%) under one laboratory's measurement. On Al₂O₃ on 4H-SiC(0001): The disorder of so small a cell leaves a built-in field of about 0.9 V/nm in the film, in HSE06, which shifts its levels with depth."], "members": [{"member": "a dangling bond on C, backed by three Si, at H169, 0.9 Å into the 4H-SiC from interface 2, the C face, (000-1), of 4H-SiC under Al₂O₃", "note": "In HSE06 and r²SCAN H286 ends on C9 alone, and not midway in a bond.", "HSE06": 2.94, "HISS": 2.86, "r²SCAN": 3.2}, {"member": "a dangling bond on C, backed by three Si, at H172, 1.0 Å into the 4H-SiC from interface 2, the C face, (000-1), of 4H-SiC under Al₂O₃", "note": "In r²SCAN another route's end, with the products placed otherwise, lies 0.37 eV under this one's, so the barrier from there is that much higher.", "HSE06": 2.73, "HISS": 2.67, "r²SCAN": 2.97}, {"member": "a dangling bond on Si, backed by three C, at H151, 0.9 Å into the 4H-SiC from interface 1, the Si face, (0001), of 4H-SiC under Al₂O₃", "note": "In HSE06 and r²SCAN the end lies under 0.03 eV below the top, and so is hardly a minimum.", "HSE06": 2.13, "HISS": 1.89, "r²SCAN": 2.49}, {"member": "a dangling bond on Si, backed by three C, at H158, 0.8 Å into the 4H-SiC from interface 1, the Si face, (0001), of 4H-SiC under Al₂O₃", "note": "In HSE06 and r²SCAN the end lies under 0.03 eV below the top, and so is hardly a minimum.", "HSE06": 2.3, "HISS": 2.05, "r²SCAN": 2.68}], "agreement": {"margin": 0.05, "all methods": {"on_each_member's_sign": {"agree": 4, "disagree": 0}, "on_each_pair's_order": {"agree": 6, "disagree": 0}}, "HISS against HSE06": {"on_each_member's_sign": {"agree": 4, "disagree": 0}, "on_each_pair's_order": {"agree": 6, "disagree": 0}, "mean_difference": -0.158, "mean_absolute_difference_as_percent_of_the_mean_size": 6.2, "mean_absolute_difference_in_changes_between_members_as_percent_of_their_mean_size": 25.5}, "r²SCAN against HSE06": {"on_each_member's_sign": {"agree": 4, "disagree": 0}, "on_each_pair's_order": {"agree": 6, "disagree": 0}, "mean_difference": 0.31, "mean_absolute_difference_as_percent_of_the_mean_size": 12.3, "mean_absolute_difference_in_changes_between_members_as_percent_of_their_mean_size": 18.2}}}]}